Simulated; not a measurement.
{"formula": "CoTeSe", "space_group": "P2_13", "property": "band gap", "method": {"name": "HSE06, without phonons or spin–orbit coupling", "program": "dft", "known_error": "In our tests HSE06 left no gap in two magnets that are measured to have one of about 1 eV or more."}, "notes": ["The calculation keeps the crystal's symmetry, so it could miss a gap that needs orbitals or charges to order, or atoms to pair.", "The remaining notes are on the crystal's structure and ground state.", "Without a U, r²SCAN can turn an insulating sulfide or selenide with moments into a metal, as r²SCAN did GaV₄S₈ in our tests, though most such metals had no gap in HSE06 either.", "r²SCAN can give a metal moments that are too large, or that the real one lacks, and can choose the wrong order."], "caution": "The crystal's structure or ground state is in some doubt; see the notes after the results.", "values": {"band_gap_eV": 0.0}, "structure": {"cell": {"a": 6.14}, "sites": [["Co", "4a", 0.0077, 0.0077, 0.0077], ["Te", "4a", 0.3737, 0.3737, 0.3737], ["Se", "4a", 0.6219, 0.6219, 0.6219]], "relaxed_in": "r²SCAN", "starting_structure": "a calculated one from the Alexandria database"}, "ground_state": {"method": "r²SCAN", "program": "dft", "energy_above_hull_meV_per_atom": 22, "band_gap_eV": 0.0, "band_gap_with_spin_orbit_eV": 0.0, "magnetic_order": "ferromagnetic"}, "notes_on_the_results": {"notes": ["It isn't counted as a half-metal in HSE06: the minority spin has a gap of 1.57 eV, but the Fermi level lies at or beyond its upper edge.", "The remaining notes are on the crystal's structure and ground state.", "The Co ions lie on a symmetry axis and, by a rough count from the net moment, may have their d level partly filled, and no run started from a Jahn–Teller distortion that alternates from ion to ion. So r²SCAN could have missed a gap that needs such a distortion, or an order of the orbitals or charges."]}, "run_times": {"this_property": ["HSE06 single point with band energies, 2 runs (12 atoms, 54 k-points, bands at 5 k-points, spin-polarised): 1.7 to 2.7 min each on 16 vCPUs (Intel Xeon).", "PBEsol+U single point, 2 runs (12 atoms, 3×3×3 k-mesh, spin-polarised): 13 to 16 s each on 4 vCPUs (Intel Xeon).", "PBEsol+U search for the lowest filling of the orbitals (12 atoms, 3×3×3 k-mesh, spin-polarised, light settings): 28 s on 4 vCPUs (Intel Xeon).", "Together these used 75 vCPU-minutes."]}}